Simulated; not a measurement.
{"formula": "Cu4ZnS4", "space_group": "I-42m", "property": "electric field gradients and quadrupole couplings", "method": {"name": "r²SCAN", "program": "dft", "known_error": "In our tests on 74 crystals, 83 quadrupole couplings of various elements lay typically 10% from the measured ones, and within 25% four times in five, though small ones can be far off."}, "notes": ["The gradients are for atoms at rest. Vzz is the tensor's principal value of largest size. A coupling is the size of eQVzz/h, for the isotope's tabulated quadrupole moment Q (Stone, IAEA, INDC(NDS)-0833, 2021). A site's number counts its element's sites in the structure's order."], "caution": "Some of these results are doubtful; see the notes after them.", "values": {"sites": {"Cu1": {"Vzz_1e21_V_per_m2": 0.6, "asymmetry": 0.31, "Vzz_axis": "at right angles to c", "isotope": "63Cu", "quadrupole_coupling_size_MHz": 3.22, "highest_NQR_line_MHz": 1.63}, "Cu2": {"Vzz_1e21_V_per_m2": -0.74, "asymmetry": 0.25, "Vzz_axis": "at right angles to c", "isotope": "63Cu", "quadrupole_coupling_size_MHz": 3.96, "highest_NQR_line_MHz": 2.0}, "Zn": {"Vzz_1e21_V_per_m2": -0.03}, "S": {"Vzz_1e21_V_per_m2": 4.5, "asymmetry": 0.02, "isotope": "33S", "quadrupole_coupling_size_MHz": 7.55, "highest_NQR_line_MHz": 3.78}}}, "structure": {"cell": {"a": 5.329, "c": 10.676}, "sites": [["Cu", "4c", 0, 0.5, 0], ["Cu", "4e", 0, 0, 0.2477], ["Zn", "2a", 0, 0, 0], ["S", "8i", 0.2446, 0.2446, 0.3727]], "relaxed_in": "r²SCAN", "starting_structure": "a calculated one from the Alexandria database"}, "ground_state": {"method": "r²SCAN", "program": "dft", "energy_above_hull_meV_per_atom": 96, "magnetic_order": "none"}, "notes_on_the_results": {"notes": ["At Cu1, a coarser mesh of k-points changes the gradient by 5%.", "By Löwdin's projections, Cu1's d orbitals hold 9.69 electrons, and dxy + dx²−y² − (dxz + dyz)/2 − dz² is −0.03, with z along the axis of Vzz; Cu2's d orbitals hold 9.69 electrons, and dxy + dx²−y² − (dxz + dyz)/2 − dz² is +0.02, with z along the axis of Vzz. These counts move charge from anions to cations, so they compare only between sites with like neighbours, and to about 0.03 electron. A positive imbalance makes Vzz more positive, but uneven p orbitals, which aren't counted, often outweigh it.", "At Zn and S, a coarser mesh of k-points may change the gradient by up to a quarter, or by 0.04 × 10²¹ V/m² where it is small.", "At Zn the asymmetry comes out as 0.00, and 67Zn's coupling and highest NQR line as 0.077 and 0.023 MHz. Only Vzz is given as a value, and it shows only that the gradient is near zero, since in a metal so small a one may be mostly the k-mesh's noise."]}, "run_times": {"this_property": ["r²SCAN single point with electric field gradients (9 atoms, 3,200 k-points): 21 s on 16 vCPUs (AMD EPYC).", "r²SCAN single point with electric field gradients (9 atoms, 1,152 k-points): 29 s on 4 vCPUs (AMD EPYC).", "r²SCAN single point (9 atoms, 600 k-points): 22 s on 4 vCPUs (AMD EPYC).", "Together these used 9.0 vCPU-minutes."]}}